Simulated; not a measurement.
{"material": "amorphous SiO₂/largely crystalline HfO₂ with an oxide layer of 50% Nb and 50% Ti", "family": "dipole layers between amorphous silica and largely crystalline hafnia", "design": {"dopant": "Nb", "codopant": "Ti", "share": 50}, "added_cations_1e14_per_cm2": {"Nb": 3.63, "Ti": 3.63}, "method": "Learned potentials made this structure. NEP89 quenched the two films, and PET-MAD relaxed them, and then, with every mass set to 25 u, melted the middle of the stack at 5000 K, held it at 3200 K for 4.5 ps, cooled it to 1400 K in 9 ps and then to 100 K, and relaxed it. r²SCAN at 500 eV (PAW, Γ point, dipole correction) then relaxed it for up to 12 steps, towards 0.12 eV/Å. Atoms tagged 0 stayed where the potentials put them, and those tagged 2 moved as one body. The undoped stacks' and crystalline oxides' values were calculated beforehand in the DFT code, with the same PAW files. A threshold shift is the vacuum step of a blank, which is the same stack with a layer of HfO₂, less this stack's.", "check_against_measurements": "This method missed its check: for six elements, differences between mean shifts were 0.32 V off, where 0.25 was allowed and predicting no change gives 0.44. That supports a large change's direction, and not its size. The other quantities are unchecked. No measured shift was compared for Nb. Measured with Ti alone, in other stacks: about +0.25 V for 1 nm of its oxide (Maeng et al., Applied Physics Letters 96, 082905, 2010).", "limits": "There is no silicon channel, gate metal or fixed charge, and the layer was put at the interface by hand. The potentials have no explicit long-range electrostatics. PET-MAD's energies favour large dipoles more than r²SCAN's do, so it probably exaggerates differences between layers. The slab's free faces can set its gap. The melt's height is fixed by an assumed volume for each oxide, which the added thickness mostly repeats.", "note": "This is one small glass. Its step scatters from glass to glass by 0.6 to 1.2 V, depending on the layer, so only the mean of many is a prediction. A state's shares are as the DFT code divides it among the atoms, and another division would give other shares.", "zero_of_the_shifts": "The blank only adds HfO₂ to HfO₂, which should shift nothing, yet its vacuum step lies 0.26 ± 0.05 V from that of the stack with no layer, for an unknown cause. So the zero of these shifts is unsure by about that much, and those from the blank were mostly more negative than the measured ones. This layer's mean shift is negative from the blank and positive from the stack with no layer, so the calculation doesn't show which way it moves a threshold.", "threshold_shift_of_all_cells_V": {"mean": -0.101, "standard_error": 0.06, "cells": 127, "mean_from_the_stack_with_no_layer": 0.162}, "r2SCAN": {"vacuum_step_hafnia_less_silica_eV": -2.204, "slab_gap_eV": 2.983, "highest_filled_state_shares": {"O": 0.95, "Si": 0.01, "Hf": 0.0, "Ti": 0.01, "Nb": 0.03}, "lowest_empty_state_shares": {"O": 0.19, "Si": 0.0, "Hf": 0.04, "Ti": 0.75, "Nb": 0.01}, "threshold_shift_V": 0.577, "largest_force_left_eV_per_angstrom": 0.16, "dopants": {"Nb": {"effective_coordination_number": 4.85, "oxygen_bond_angstrom": 1.938, "share_of_its_oxygens_on_Si": 0.11, "share_of_its_oxygens_on_Hf": 0.61}, "Ti": {"effective_coordination_number": 4.55, "oxygen_bond_angstrom": 1.882, "share_of_its_oxygens_on_Si": 0.17, "share_of_its_oxygens_on_Hf": 0.72}}, "Si_O_Si_bridges": 45, "oxygens_on_one_Si": 6, "O_O_bonds": 0}, "structure_from_the_learned_potentials": {"cell_angstrom": [10.5, 10.5, 30.0], "elements": "O O O Si O Si Si Si O O O O O O Si O Si Si O O O O O O Si O Si O O Si Si Si O Si O O O Si Si O O O O O O O O Si O O O Si O Si O O O O O O Si O Si O Si O Si O Si O Si O O O O O O O Hf O O O O O O Hf Hf Hf O Hf O Hf O O Hf O O O O O O O O O O Hf O O Hf O O O O Hf O Hf Hf O O O O Hf O Hf O O Hf O O O Hf Hf O O Hf Hf Hf Hf O Hf Hf O O Hf Ti Nb O O Nb O O Ti O O O O O Nb Ti Ti Nb O O O O O O O O O", "tags": "10100011111111100111100011000101010111110011101110101110000000100111000011211211212212221111122212121121122211221111222221211221111121222221222111111111111111111111111111", "positions_angstrom": [[5.699, 8.024, 11.857], [4.009, 0.845, 6.084], [10.371, 2.515, 10.496], [4.506, 9.771, 6.199], [3.148, 3.468, 6.551], [2.521, 4.906, 7.148], [3.318, 5.152, 10.101], [9.108, 2.942, 9.6], [5.366, 4.881, 15.352], [9.71, 5.774, 11.017], [8.92, 2.432, 13.027], [10.284, 9.128, 12.569], [1.746, 5.258, 10.421], [8.392, 7.347, 12.581], [5.083, 1.581, 12.653], [4.399, 2.02, 8.444], [7.486, 9.611, 6.39], [3.858, 2.284, 10.026], [1.117, 3.55, 12.508], [2.322, 1.978, 10.496], [7.666, 9.833, 12.152], [7.993, 0.663, 6.249], [10.472, 0.589, 6.633], [8.596, 8.468, 5.976], [6.109, 9.585, 11.737], [7.002, 6.032, 10.733], [9.773, 7.464, 6.532], [3.448, 8.718, 5.488], [9.188, 4.302, 8.661], [1.083, 2.242, 11.542], [3.411, 1.947, 7.146], [8.263, 5.966, 11.756], [0.634, 7.739, 5.642], [9.18, 1.862, 14.502], [2.069, 1.305, 7.805], [0.983, 0.925, 12.537], [1.2, 6.38, 12.672], [8.85, 8.766, 11.946], [0.752, 6.326, 11.119], [7.867, 3.062, 10.639], [2.666, 6.396, 6.44], [0.243, 10.16, 9.029], [9.014, 8.654, 10.329], [4.092, 3.809, 10.483], [0.223, 0.692, 17.073], [9.349, 5.873, 6.459], [5.895, 9.855, 10.133], [0.352, 10.289, 13.536], [0.931, 7.75, 10.333], [8.902, 1.745, 8.527], [4.764, 1.5, 11.068], [9.834, 4.478, 7.173], [4.186, 6.254, 10.875], [7.728, 3.184, 12.254], [7.849, 4.729, 12.697], [1.863, 9.152, 7.328], [10.144, 7.732, 8.109], [6.03, 9.548, 5.617], [9.42, 3.087, 6.367], [0.948, 4.583, 7.322], [9.185, 1.55, 6.927], [3.348, 5.159, 8.505], [5.647, 6.905, 10.68], [7.209, 9.273, 7.953], [2.166, 7.961, 6.213], [7.65, 6.892, 15.926], [10.363, 8.61, 9.446], [6.384, 2.525, 12.801], [1.078, 0.036, 7.689], [4.611, 9.432, 7.796], [5.838, 8.989, 8.751], [5.655, 7.423, 9.14], [3.281, 0.757, 20.777], [8.343, 4.245, 20.479], [1.741, 4.275, 24.46], [7.925, 4.605, 16.737], [3.818, 2.429, 19.067], [4.18, 0.766, 24.51], [9.993, 0.699, 19.145], [8.536, 7.747, 20.61], [1.776, 2.529, 22.503], [8.791, 2.452, 18.696], [1.74, 0.775, 24.456], [6.993, 7.77, 24.461], [5.897, 0.758, 20.918], [5.618, 4.27, 22.987], [0.369, 4.272, 22.984], [8.286, 6.018, 24.084], [0.91, 2.471, 18.842], [7.414, 6.114, 20.309], [3.661, 9.751, 18.886], [9.943, 4.16, 19.165], [5.961, 7.743, 20.828], [4.183, 4.268, 24.511], [5.617, 0.768, 22.988], [9.43, 0.771, 24.512], [4.599, 7.043, 17.011], [1.778, 9.52, 22.502], [5.855, 4.356, 17.986], [9.433, 4.27, 24.51], [5.824, 4.191, 20.698], [3.285, 4.544, 17.054], [9.749, 2.523, 22.694], [5.324, 2.337, 16.19], [0.739, 7.749, 20.805], [8.284, 9.518, 24.086], [9.754, 9.523, 22.697], [4.501, 2.518, 22.697], [7.398, 9.505, 20.403], [0.638, 4.326, 20.768], [7.028, 6.021, 22.501], [9.752, 6.021, 22.691], [1.348, 6.298, 18.657], [2.203, 2.471, 20.444], [8.861, 9.529, 18.9], [7.007, 2.786, 17.07], [8.283, 2.52, 24.087], [4.502, 9.517, 22.694], [7.029, 9.515, 22.503], [6.992, 4.272, 24.457], [1.742, 7.769, 24.454], [4.837, 7.938, 19.032], [1.778, 6.017, 22.498], [10.04, 7.844, 19.11], [6.051, 9.632, 18.949], [4.503, 6.018, 22.694], [0.366, 0.774, 22.987], [6.294, 1.84, 18.764], [0.695, 0.763, 20.803], [3.139, 4.232, 20.702], [2.184, 9.548, 20.39], [7.335, 2.432, 20.393], [9.434, 7.768, 24.507], [8.074, 1.985, 15.634], [0.369, 7.769, 22.982], [5.621, 7.768, 22.987], [3.033, 6.017, 24.083], [3.032, 2.52, 24.086], [4.182, 7.767, 24.511], [9.51, 5.888, 16.207], [3.034, 9.517, 24.085], [7.026, 2.519, 22.504], [6.989, 0.769, 24.457], [2.272, 6.091, 20.475], [4.566, 4.18, 19.28], [6.271, 5.944, 16.669], [4.061, 2.241, 13.714], [0.039, 4.211, 17.176], [4.03, 3.413, 15.28], [1.326, 6.116, 15.817], [10.162, 7.897, 16.947], [0.932, 9.23, 16.569], [0.878, 9.514, 18.817], [8.487, 0.786, 20.649], [5.335, 10.48, 12.852], [0.078, 2.582, 15.026], [2.727, 4.478, 14.413], [2.59, 6.277, 17.098], [1.075, 4.912, 13.739], [4.754, 0.705, 19.407], [0.892, 2.455, 16.71], [9.884, 5.2, 14.462], [3.302, 7.873, 20.548], [3.925, 5.97, 19.189], [9.528, 0.315, 14.314], [2.59, 2.231, 16.19], [6.559, 6.74, 18.6], [9.163, 6.011, 18.809], [1.219, 9.672, 14.777], [2.379, 8.333, 16.935]]}, "structure_after_r2SCAN": {"cell_angstrom": [10.5, 10.5, 30.0], "elements": "O O O Si O Si Si Si O O O O O O Si O Si Si O O O O O O Si O Si O O Si Si Si O Si O O O Si Si O O O O O O O O Si O O O Si O Si O O O O O O Si O Si O Si O Si O Si O Si O O O O O O O Hf O O O O O O Hf Hf Hf O Hf O Hf O O Hf O O O O O O O O O O Hf O O Hf O O O O Hf O Hf Hf O O O O Hf O Hf O O Hf O O O Hf Hf O O Hf Hf Hf Hf O Hf Hf O O Hf Ti Nb O O Nb O O Ti O O O O O Nb Ti Ti Nb O O O O O O O O O", "tags": "10100011111111100111100011000101010111110011101110101110000000100111000011211211212212221111122212121121122211221111222221211221111121222221222111111111111111111111111111", "positions_angstrom": [[5.57, 8.036, 11.822], [4.009, 0.845, 6.084], [10.688, 2.474, 10.27], [4.506, 9.771, 6.199], [3.148, 3.468, 6.551], [2.521, 4.906, 7.148], [3.16, 5.153, 10.075], [9.287, 2.92, 9.573], [5.872, 5.159, 15.212], [9.604, 5.789, 11.037], [9.407, 2.657, 13.116], [10.142, 9.034, 12.646], [1.568, 5.305, 10.239], [8.237, 7.322, 12.565], [5.414, 1.699, 12.576], [4.399, 2.02, 8.444], [7.486, 9.611, 6.39], [4.005, 2.252, 10.036], [1.489, 3.344, 12.326], [2.63, 1.531, 10.551], [7.552, 9.801, 12.172], [7.993, 0.663, 6.249], [10.472, 0.589, 6.633], [8.596, 8.468, 5.976], [6.004, 9.592, 11.704], [6.831, 5.929, 10.827], [9.773, 7.464, 6.532], [3.448, 8.718, 5.488], [9.188, 4.302, 8.661], [1.309, 2.035, 11.378], [3.411, 1.947, 7.146], [8.15, 5.921, 11.778], [0.634, 7.739, 5.642], [9.712, 1.989, 14.541], [2.069, 1.305, 7.805], [0.996, 0.748, 12.346], [1.252, 6.23, 12.583], [8.731, 8.734, 11.944], [0.653, 6.325, 11.082], [8.199, 3.029, 10.758], [2.666, 6.396, 6.44], [0.243, 10.16, 9.029], [8.941, 8.68, 10.327], [3.759, 3.763, 10.53], [0.86, 0.743, 17.027], [9.349, 5.873, 6.459], [5.825, 9.882, 10.11], [0.422, 10.197, 13.434], [0.835, 7.795, 10.397], [8.902, 1.745, 8.527], [5.266, 1.891, 10.973], [9.834, 4.478, 7.173], [4.063, 6.245, 10.837], [8.068, 3.124, 12.36], [7.874, 4.677, 12.768], [1.863, 9.152, 7.328], [10.144, 7.732, 8.109], [6.03, 9.548, 5.617], [9.42, 3.087, 6.367], [0.948, 4.583, 7.322], [9.185, 1.55, 6.927], [3.348, 5.159, 8.505], [5.532, 6.882, 10.671], [7.209, 9.273, 7.953], [2.166, 7.961, 6.213], [8.219, 7.029, 15.862], [10.305, 8.63, 9.446], [6.925, 2.162, 12.927], [1.078, 0.036, 7.689], [4.611, 9.432, 7.796], [5.838, 8.989, 8.751], [5.655, 7.423, 9.14], [4.002, 0.844, 20.764], [9.056, 4.341, 20.47], [2.495, 4.362, 24.439], [8.407, 4.769, 16.787], [4.487, 2.534, 19.057], [4.934, 0.852, 24.489], [10.682, 0.774, 19.146], [9.246, 7.83, 20.582], [2.53, 2.615, 22.483], [9.519, 2.524, 18.765], [2.494, 0.862, 24.436], [7.747, 7.856, 24.44], [6.62, 0.872, 20.885], [6.372, 4.356, 22.966], [1.124, 4.358, 22.964], [9.04, 6.105, 24.064], [1.604, 2.553, 18.792], [8.122, 6.204, 20.268], [4.321, 9.848, 18.854], [10.624, 4.233, 19.142], [6.687, 7.825, 20.813], [4.937, 4.354, 24.49], [6.371, 0.854, 22.967], [10.185, 0.857, 24.492], [5.224, 7.294, 17.038], [2.532, 9.606, 22.482], [6.265, 4.506, 17.86], [10.188, 4.356, 24.489], [6.573, 4.299, 20.682], [3.805, 4.879, 16.773], [10.503, 2.609, 22.674], [5.82, 2.575, 15.962], [1.45, 7.829, 20.806], [9.038, 9.604, 24.065], [10.508, 9.61, 22.676], [5.255, 2.604, 22.676], [8.094, 9.585, 20.38], [1.362, 4.424, 20.722], [7.782, 6.107, 22.48], [10.506, 6.107, 22.67], [1.997, 6.487, 18.635], [2.891, 2.559, 20.406], [9.522, 9.631, 18.888], [7.412, 2.959, 16.979], [9.037, 2.606, 24.067], [5.257, 9.603, 22.674], [7.783, 9.601, 22.483], [7.746, 4.358, 24.436], [2.496, 7.855, 24.433], [5.51, 8.022, 19.019], [2.533, 6.103, 22.477], [10.721, 7.942, 19.09], [6.713, 9.733, 18.958], [5.257, 6.104, 22.674], [1.121, 0.86, 22.966], [6.956, 1.987, 18.712], [1.423, 0.873, 20.791], [3.841, 4.314, 20.728], [2.874, 9.632, 20.365], [8.068, 2.507, 20.354], [10.188, 7.855, 24.486], [8.747, 2.221, 15.776], [1.124, 7.856, 22.961], [6.375, 7.854, 22.967], [3.788, 6.104, 24.062], [3.787, 2.606, 24.065], [4.937, 7.854, 24.49], [10.031, 5.975, 16.204], [3.788, 9.603, 24.064], [7.78, 2.605, 22.484], [7.744, 0.855, 24.436], [2.954, 6.183, 20.439], [5.26, 4.277, 19.361], [6.809, 6.132, 16.604], [4.502, 2.596, 13.561], [0.62, 4.256, 17.126], [4.51, 3.74, 15.147], [1.723, 6.365, 15.847], [10.675, 8.06, 16.958], [1.386, 9.348, 16.389], [1.537, 9.598, 18.85], [9.199, 0.856, 20.659], [5.191, 10.58, 12.704], [0.72, 2.554, 14.923], [2.986, 4.578, 14.315], [3.08, 6.56, 16.986], [1.34, 4.687, 13.554], [5.421, 0.788, 19.403], [1.487, 2.543, 16.653], [10.302, 5.087, 14.538], [4.003, 7.962, 20.526], [4.583, 6.035, 19.182], [9.784, 0.403, 14.346], [3.193, 2.46, 16.169], [7.214, 6.808, 18.573], [9.84, 6.09, 18.758], [1.435, 9.592, 14.563], [2.925, 8.578, 16.723]]}, "run_times": ["melt and quench of 2 cells with the learned potential PET-MAD, 64 runs (170 atoms): 3,146 to 6,176 s each on 4 vCPUs (AMD EPYC, Intel Xeon).", "r²SCAN relaxation, 128 runs (170 atoms): 121 to 944 s each on 16 vCPUs (AMD EPYC, Intel Xeon).", "HSE06 single point, 4 runs (170 atoms): 525 to 1,645 s each on 16 vCPUs (AMD EPYC, Intel Xeon)."]}